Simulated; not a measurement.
{"formula": "Cs2KCoF6", "space_group": "Immm", "property": "lattice thermal conductivity", "of": {"temperature_K": 300}, "method": {"name": "the phonons' Boltzmann equation with three-phonon, four-phonon and isotope scattering but none by spins, and wave-like tunnelling between branches, on forces from r²SCAN+U", "program": "The DFT code, phono3py 4.13 and FourPhonon 1.3, with our own scripts for the force constants", "known_error": "Our test against measurement left out runs that failed such a check."}, "notes": ["Those differ slightly, which adds to the error of any difference between the runs, and can by itself fail a check.", "The crystal is taken as perfectly ordered, and any mixing of its elements on one kind of site, as in a solid solution, would usually lower the conductivity, and greatly if their masses differ widely.", "An element's sites are numbered in the order in which the structure lists them.", "Wavevectors q are in the reciprocal axes of the conventional cell.", "The remaining notes are on the crystal's structure and ground state.", "In our tests on five chlorides and bromides, the gap in r²SCAN with a U was up to 1.5 eV too narrow. We have tested no fluoride, whose gap may be several eV too narrow.", "r²SCAN+U can choose the wrong magnetic order, or give one to a crystal that really has none.", "With a U, an order of the d orbitals can distort a crystal far more than it really does."], "caution": "Some of these results are doubtful; see the notes after them.", "values": {"conductivity_W_per_m_K": null}, "structure": {"cell": {"a": 6.325, "b": 6.371, "c": 9.047}, "sites": [["Cs", "4i", 0, 0, 0.2508], ["K", "2b", 0, 0.5, 0.5], ["Co", "2d", 0.5, 0, 0.5], ["F", "4j", 0.5, 0, 0.2841], ["F", "8n", 0.211, 0.2843, 0]], "relaxed_in": "r²SCAN+U (U = 2.3 eV on Co)", "starting_structure": "a calculated one from the Materials Project"}, "ground_state": {"method": "r²SCAN+U", "program": "dft", "energy_above_hull_meV_per_atom": 0, "magnetic_order": "antiferromagnetic", "kind_of_order_is_decided_in_this_method": false}, "notes_on_the_results": {"notes": ["The conductivity isn't settled, since the fitted force constants miss the cubic forces by 37.8%, where the limit is 25%. That is a failure of the fit, which in a magnet or a metal can come of the electrons changing their state as the atoms move.", "Its phonons' widths are on average 13.3% of their frequencies, where we trust this perturbation theory only up to 8%. Without four-phonon scattering, whose calculated rates are unsure once they are so high, the mean width would be 4.3%. The solution itself came to 0.99 W/(m K), as a mean over directions. That and the figures below may be far off, and count as no values. In our tests, crystals that were too anharmonic mostly came out at 0.4 to 0.9 times their measured conductivities, but CuI at 4 times. The force constants were fitted to the forces in 64 randomly displaced supercells, with Born charges found by perturbation theory with PBEsol+U, on the crystal as relaxed in that, with a U of 3.32 eV on Co.", "By direction, the solution came to 0.97 W/(m K) along a, 0.93 along b and 1.08 along c.", "The forces are those of the antiferromagnetic state that was calculated, at 0 K. Its spins or orbitals then have less symmetry than the crystal, so the fit averages the force constants over their domains, and misses the harmonic forces by 10.2%. Heat that the spins carry is left out, and so is their scattering of phonons. That scattering would lower the lattice's part, above all where the spins are disordered. In our test at 300 K, MnF₂, MnO and MnTe, and NiO and Fe₂O₃ with a U, came out at 0.7 to 1.4 times their measured conductivities, but Cr₂O₃ at 3.4 times.", "The heat capacity is 2.06 MJ/(m³ K). In displacements as large as classical thermal motion's, the cubic forces are 27% of the harmonic ones. The strongest bonds set that figure, which says little of a loosely held atom. Over all the modes, most of which carry little heat, the phonons' widths are on average 13.3% of their frequencies, and would be 4.3% without four-phonon scattering. Four-phonon collisions make 22% of the scattering of those that carry the heat.", "Half of the heat is carried by phonons below 40 cm⁻¹, and nine tenths below 125, in a spectrum that reaches 525 and whose widest gap runs from 375 to 432. Half is carried by free paths of over 9.3 nm, in modes that hold 0.96% of the heat capacity. Half is carried by phonons that are faster than 1.9 km/s, and half by those that live longer than 5.3 ps. These medians follow whichever modes still carry the heat, so more scattering can raise them.", "By frequency, in steps of 50 cm⁻¹ from zero, the shares of the heat are 65, 20, 5, 2, 2 and 4%, with 2% above 300. By branch, counted from the lowest at each wavevector, the first 6 carry 18, 22, 37, 1, 1 and 1%, and the other 24 together 20%.", "These are the 8 modes with the largest shares of the heat on this mesh of 810 wavevectors, each with its number of equivalent wavevectors, its frequency, speed and lifetime, and their joint share: branch 3 at q = (0, 0, 1/5), ×2, 29 cm⁻¹, 3.6 km/s, 18 ps, 3.8%; branch 3 at q = (1/9, 0, 1/5), ×4, 34 cm⁻¹, 3.4 km/s, 13 ps, 3.6%; branch 3 at q = (1/9, 1/9, 1/5), ×8, 39 cm⁻¹, 3.1 km/s, 8.4 ps, 3.5%; branch 3 at q = (1/9, 0, 0), ×2, 22 cm⁻¹, 3.6 km/s, 22 ps, 3.5%; branch 3 at q = (0, 1/9, 1/5), ×4, 35 cm⁻¹, 3.4 km/s, 12 ps, 3.4%; branch 3 at q = (0, 1/9, 0), ×2, 21 cm⁻¹, 3.5 km/s, 17 ps, 2.4%; branch 3 at q = (1/9, 1/9, 0), ×4, 30 cm⁻¹, 3.3 km/s, 7.6 ps, 1.7%; branch 1 at q = (1/9, 1/9, 1/5), ×8, 21 cm⁻¹, 1.9 km/s, 8.6 ps, 1.4%. The modes nearest Γ also stand for the longer waves that the mesh misses, so their shares, and those of the lowest frequencies, depend on the mesh. The four-phonon rates are sampled at random, so the lifetime and share of a mode that is scattered mostly that way can be far off.", "It would be 34% higher without four-phonon scattering, the same with one isotope of each element, and the same by relaxation times. Tunnelling between modes gives 22% of it, or 0.22 W/(m K), which is left out of the shares of the heat above. Our own correction for the longest sound waves, which phono3py's mesh samples poorly, gives 10% of the conductivity. In grains of 100 nm, whose walls scatter every phonon, it is 0.88 W/(m K), or 89% as much. That includes 0.22 W/(m K) of tunnelling, which was calculated again with the walls' scattering added to the modes' widths. Of the heat in those grains, tunnelling aside, half is carried below 44 cm⁻¹ and nine tenths below 185, and the lowest three branches carry 73%. With tunnelling, the conductivity within such a grain is 0.86 W/(m K) along a, 0.84 along b and 0.92 along c. Tunnelling isn't calculated again for the mean values without four-phonon scattering and with one isotope of each element, but is held at 0.22 W/(m K).", "By the fitted force constants, the lowest optical mode at Γ is 64 cm⁻¹, moving the atoms mostly along c, with 100% of its kinetic energy on Cs; and the lowest mode of the waves that double the cell, at q = (0, 1/2, 1/2), is 51 cm⁻¹, moving the atoms mostly along a, with 80% of its kinetic energy on Cs and 17% on F (14% on F2). A mode can be low because its atoms are heavy, so these shares needn't show which atom is held most loosely.", "At 300 K its phonons are strongly damped. Heat then also shifts their frequencies, which is left out, and can change the value by a third or more.", "A separate calculation of its harmonic spectrum, by frozen waves, found no imaginary mode at its own wavevectors.", "The remaining notes are on the crystal's structure and ground state.", "The crystal's structure is within 0.1 Å of space group Fm-3m.", "The crystal's relaxation began in space group Fm-3m with 10 atoms in the primitive cell, and didn't keep that symmetry.", "The magnetic order is undecided, since the lowest states are too close to rank with confidence."]}, "run_times": {"this_property": ["Drawing of randomly displaced supercells: 1 s on 4 vCPUs (AMD EPYC).", "r²SCAN+U single point, with its SCF unconverged, 6 runs (100 atoms, 4 k-points, spin-polarised): 13 to 18 min each on 16 vCPUs (AMD EPYC), summing to 89 min.", "r²SCAN+U single point, 6 runs (100 atoms, 4 k-points, spin-polarised): 19 to 28 min each on 32 vCPUs (AMD EPYC), summing to 2.3 h.", "r²SCAN+U single point, 11 runs (spin-polarised): from 12 min (80 atoms, 2 k-points) to 41 min (80 atoms, 4 k-points) on 16 vCPUs (AMD EPYC), summing to 4.7 h.", "r²SCAN+U single point, 51 runs (spin-polarised): from 34 s (60 atoms, 4 k-points) to 6.3 min (100 atoms, 4 k-points) on 16 vCPUs, summing to 2.5 h.", "PBEsol+U single point, 4 runs (20 atoms, spin-polarised): from 10 s (15 k-points, light settings) to 21 s (24 k-points) on 4 vCPUs (AMD EPYC), summing to 59 s.", "PBEsol+U search for the lowest filling of the orbitals, 2 runs (20 atoms, 9 k-points, spin-polarised, light settings): 10 to 46 s each on 4 vCPUs (AMD EPYC).", "PBEsol+U relaxation, 2 runs (20 atoms, spin-polarised): 22 s (24 k-points, 7 steps) and 24 s (108 k-points, 2 steps) on 16 vCPUs (AMD EPYC).", "PBEsol+U single point with band energies, 2 runs (20 atoms, 108 k-points, spin-polarised): 16 s (bands at 24 k-points) and 20 s (bands at 64 k-points) on 16 vCPUs (AMD EPYC).", "PBEsol+U DFPT permittivity and Born charges with their ground state (20 atoms, 50 k-points, 72-point k-mesh for the field's response in a reduced basis, spin-polarised): 4.2 min on 16 vCPUs (Intel Xeon).", "phono3py and FourPhonon, phonon Boltzmann transport with three-phonon scattering and randomly sampled four-phonon processes, after a fit of force constants to given forces (10 atoms, 810 three-phonon q-points): 3.3 min on 16 vCPUs (Intel Xeon).", "Together these used 214 vCPU-hours."]}}